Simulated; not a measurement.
{"formula": "Ba2SmRuO6", "space_group": "Fm-3m", "property": "band gap", "method": {"name": "HSE06, without phonons or spin–orbit coupling", "program": "our DFT code", "known_error": "In our one test on a magnet of a 4d or 5d metal HSE06's gap was about 2 eV wider than the measured one, and in 44 magnetic insulators of 3d metals it missed by 0.7 eV on average."}, "notes": ["Whether the gap is direct is judged in the zone of the magnetic cell, which is twice as large as the crystal's primitive cell and folds its bands.", "Real 4f levels can lie within the gap, and absorb light below it.", "The remaining notes are on the crystal's structure and ground state.", "Sm is calculated as trivalent, with its 4f electrons held in the core, so their moment and levels are left out. Its PAW file is pslibrary's, regenerated with an added f projector that was set by agreement with VASP.", "Sm's empty 4f level may really lie below the conduction band, and narrow the gap.", "r²SCAN can choose the wrong magnetic order, or give one to a crystal that really has none."], "caution": "The crystal's structure or ground state is in some doubt; see the notes after the results.", "values": {"band_gap_eV": 2.23, "gap_type": "indirect", "least_direct_gap_eV": 2.4}, "structure": {"cell": {"a": 8.454}, "sites": [["Ba", "8c", 0.25, 0.25, 0.25], ["Sm", "4a", 0, 0, 0], ["Ru", "4b", 0.5, 0.5, 0.5], ["O", "24e", 0.2689, 0, 0]], "relaxed_in": "r²SCAN", "starting_structure": "a calculated one from the Open Quantum Materials Database"}, "ground_state": {"method": "r²SCAN", "program": "our DFT code", "energy_above_hull_meV_per_atom": 0, "band_gap_eV": 0.97, "magnetic_order_without_4f_moments": "antiferromagnetic"}, "notes_on_the_results": {"notes": ["The remaining notes are on the crystal's structure and ground state.", "The ground state leaves out spin–orbit coupling, which is strong on Ru, and can change or remove the moments, and with them the order and any gap."]}, "run_times": {"this_property": ["Our DFT code, HSE06 single point (20 atoms, 32 k-points, spin-polarised): 2.8 min on 16 vCPUs (Intel Xeon)."]}}